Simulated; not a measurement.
{"formula": "Rb2MnCl6", "space_group": "Fm-3m", "property": "magnetic ground state among collinear orders", "method": {"name": "r²SCAN+U+rVV10 (U = 1.7 eV on Mn)", "program": "dft", "known_error": "On oxides and halides with a U in our tests, it told rightly whether a magnet has a net moment or is an antiferromagnet in 158 of 184, missed measured ordered moments by 0.3 μB on average, and gave an order to 10 of 11 that really have none. Its competing phases and elements may have used one too. Put on one zero, their energies agreed within 0.13 meV per atom in nine of ten, but about one magnetic run in fifty ended in another state."}, "notes": ["The moments are spins alone, and a site's is that within a sphere whose radius is about 0.4 of its atom's shortest bond.", "In our tests on five chlorides and bromides, the gap in r²SCAN with a U was up to 1.5 eV too narrow."], "caution": "Some of these results are doubtful; see the notes after them.", "values": {"magnetic_order": "antiferromagnetic", "kind_of_order_is_decided_in_this_method": true, "net_moment_μB_per_formula_unit": 0.0, "site_moments_μB": {"Mn": [3.16, -3.16], "Cl": [0.05, -0.05]}, "list_of_orders": [{"order": "the ground state's order (spins opposed in 2/3 of the Mn–Mn pairs at 6.90 Å)", "energy_meV_per_magnetic_atom": -3.5}, {"order": "spins opposed in half of the Mn–Mn pairs at 6.90 Å", "energy_meV_per_magnetic_atom": -2.9}, {"order": "parallel spins", "energy_meV_per_magnetic_atom": 0}]}, "structure": {"cell": {"a": 9.758}, "sites": [["Rb", "8c", 0.25, 0.25, 0.25], ["Mn", "4a", 0, 0, 0], ["Cl", "24e", 0.235, 0, 0]], "relaxed_in": "r²SCAN+U+rVV10 (U = 1.7 eV on Mn)", "starting_structure": "a measured one from the Crystallography Open Database"}, "ground_state": {"method": "r²SCAN+U+rVV10", "program": "dft", "energy_above_hull_meV_per_atom": 0}, "notes_on_the_results": {"notes": ["By their coarse meshes of k-points, the list's energies can be several meV off.", "Spins are opposed in 2/3 of the Mn–Mn pairs at 6.90 Å and in none at 9.76 Å. The spins form alternating (100) layers, 4.9 Å apart. With its spins parallel, the net moment is 3.00 μB per formula unit, which counts the spin outside the spheres too.", "This is the lowest state found from three collinear starts. The list's distances and energies, per Mn, are from rougher runs with fewer k-points, on the structure relaxed from parallel spins. With the full k-points, and relaxed only where that promised a gain, this state lies 3.5 meV per Mn below parallel spins. Relaxing this order promised next to no gain, so its structure is the one to which the parallel start relaxed."]}}